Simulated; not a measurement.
{"formula": "Tl3TaS4", "space_group": "I-43m", "property": "barrier to an atom's migration", "of": {"atom": "S", "mechanism": "interstitial", "path": "the easiest"}, "method": {"name": "r²SCAN+rVV10 in a supercell, on paths from nudged elastic bands in the learned potential PET-MAD", "program": "The DFT code, with UPET 0.3.1 and ASE 3.30 for the paths", "known_error": "For insulators' own interstitials we have compared only four barriers with measurements, and plain r²SCAN was 0.2 to 0.4 eV too low for F in three fluorites, and 0.06 for Ag in AgBr."}, "notes": ["The barrier is the least energy, above the lowest form of one isolated interstitial, at which the hops that were found join into an endless path. The energy to make the interstitial, its binding to other defects, and zero-point motion are left out.", "The supercell has 64 atoms and repeats every 13.3 Å, with the crystal's lattice held. The supercell is neutral, but its interstitial may pass charge to the crystal's bands, and a real one may be charged.", "The potential's own figures, the hops' lengths and the size corrections come from structures that the learned potential PET-MAD relaxed and DFT didn't. The potential was trained on r²SCAN.", "Each energy has its own size correction, for the strain between the defect and its periodic copies, which the potential finds in a cell of 256 atoms.", "The search follows a limited number of forms and hops, and can miss a lower path.", "Fixed settings of the search for hops, unless a run says otherwise: BFGS relaxes the defect's forms to 0.015 eV/Å or for 150 steps, whichever comes first. Each hop is first relaxed halfway along, in up to 5 of the roomiest ways past the atoms in between. Only hops that may bear on a barrier, and a few more, get a band, by one of those ways. Another way gets one only if its middle lies below that band's top, so a lower way can be missed. A band starts with 5 to 9 images between its ends, and has springs of 1 eV/Å² and the improved tangent. FIRE moves it to 0.3 eV/Å or for 25 steps, and then, with its top image climbing and looser limits for the others, to 0.04 eV/Å or for 80 steps. A band that passes a resting place is split there. A top image that hasn't settled is then moved on its own, by BFGS. A hop is given up if its ends relax to other places, if over 0.12 eV/Å is left on its top image, or if an atom jumps over 2.2 Å between images. In a larger cell BFGS relaxes each form and saddle to 0.01 eV/Å or for 110 steps, with a saddle kept from moving along its unstable mode, or along its band if none is found. It counts as lost there if its fastest atom's distance to one of its 4 nearest neighbours changes by over 0.3 Å. Any band still running 120 minutes into the search is stopped, and so is any relaxation at 180 minutes.", "Fixed settings of the denser bands in PET-MAD: up to 12 hops that still have no saddle, and may decide the easiest path or the barrier that was asked for, get such bands from two starts, and keep the lower. Those have 7 to 35 images between their ends, whatever number the run has set, and springs of 5 eV/Å². FIRE moves them whole for up to 250 steps, and only then do their top images climb, by BFGS. They are given up 220 minutes into the search, and in this potential the search's other two limits on time are 180 minutes longer than usual.", "Fixed settings of DFT's correction of a hop: it takes up to 10 quasi-Newton steps, which start from the potential's force constants and move no atom over 0.2 Å. They end once the next is predicted to change the energy by under 0.02 eV, or 0.06 after the last that is allowed, and that change is added. A saddle whose first forces reach 0.15 eV/Å (rms) is also tested by a step off it, if any step is left.", "The values leave out spin–orbit coupling.", "The remaining notes are on the crystal's structure and ground state.", "The gap in r²SCAN+rVV10 is typically 20 to 30% too narrow, by our tests.", "With spin–orbit coupling a gap in r²SCAN+rVV10 is usually too narrow, so it needn't be nearer the real one than the gap without."], "caution": "Some of these results are doubtful; see the notes after them.", "structure": {"cell": {"a": 7.652}, "sites": [["Tl", "6b", 0, 0.5, 0.5], ["Ta", "2a", 0, 0, 0], ["S", "8c", 0.1718, 0.1718, 0.1718]], "relaxed_in": "r²SCAN+rVV10", "starting_structure": "a measured one from the Crystallography Open Database"}, "values": {"barrier_eV": 0.47, "path_crosses_the_crystal": "in all three directions", "hops_calculated_in_DFT": [{"between": "two like interstitial sites", "length_Å": 2.77, "direction": "along ⟨110⟩", "saddle_above_the_lowest_form_eV": 0.47}, {"between": "two like interstitial sites", "atoms_move_by_Å": [2.74, 1.47], "saddle_above_the_lowest_form_eV": 0.47}, {"between": "two like interstitial sites", "atoms_move_by_Å": [2.74, 1.47], "saddle_above_the_lowest_form_eV": 0.49}], "neighbours_of_the_moving_atom": {"at_the_limiting_saddle": "3 Tl at 2.96 to 3.08 Å and 1 S at 2.06 Å", "nearest_other_atom_there": "S at 3.26 Å", "nearest_Tl_there_had_they_not_moved": "2.37 to 3.06 Å"}, "size_correction_in_the_barrier_eV": -0.06, "by_the_learned_potential_alone": {"barrier_eV": 0.56, "energies_along_the_limiting_hop_without_size_correction_eV": [0.0, 0.06, 0.62, 0.13, 0.0, 0.05, 0.16, 0.04, 0.02], "limiting_hop_bows_by_Å": 1.1}}, "ground_state": {"method": "r²SCAN+rVV10", "program": "dft", "energy_above_hull_meV_per_atom": 0, "magnetic_order": "none"}, "notes_on_the_results": {"notes": ["As the potential relaxes it, without DFT, the interstitial is at (0.01, 0.24, 0.24), with 1 Ta at 2.53 Å, 3 Tl at 3.01 to 3.06 Å, 1 S at 2.10 Å and 1 more S at 2.94 Å.", "For the interstitial, DFT's energy is that of a structure which the potential relaxed and DFT didn't, since DFT's forces on it were already small.", "In the potential, and before any correction for the cell's size, the limiting hop has a resting place on the way, 0.62 eV below the saddle.", "The interstitial and the saddle were both started with a spin, and ended with none.", "On the potential's interstitial and saddle, r²SCAN+rVV10 found forces of 0.05 eV/Å (rms). Relaxing the saddle in r²SCAN+rVV10 moved atoms by up to 0.11 Å. That took 1 step for the saddle.", "Of 9 candidate hops, the potential has a finished band for 5. The search dropped 2 of the 9 beforehand, for lying over about 5 eV halfway or for sliding to another resting place. With no correction for the cell's size, it has the limiting hop's top at 0.62 eV. The lowest hops that this calculation left to the potential are one in which 2 atoms move together, by 3.51 and 1.47 Å, with its top at 0.75 eV; one of 2.73 Å along ⟨110⟩, at 0.79 eV. Those with no finished band include one in which 2 atoms move, by 1.47 and 1.47 Å, whose roughly relaxed middle lies at 0.19 eV.", "For such a defect a potential can be much farther from DFT than for a simple ion in a salt. To the potential this lattice is squeezed, with a mean pressure of 0.9 GPa, which can shift its own values.", "In the supercell the potential has 0.62 eV for the saddle that limits its own easiest path, and on the same structures, with no atom moved, a second potential, PET-OMat, has 0.45 eV."]}, "run_times": {"this_property": ["The learned potential PET-MAD, relaxations and nudged elastic bands for an interstitial's hops, then single points of the smaller cell in PET-OMat (65 atoms, at least 5 paths, minima and saddles relaxed again with 257 atoms): 20 min on 16 vCPUs (AMD EPYC).", "The learned potential PET-MAD, finite-difference Hessian to precondition DFT's steps, 4 runs (65 atoms): 49 to 62 s each on 4 vCPUs (AMD EPYC), summing to 3.6 min.", "r²SCAN+rVV10 single point, 7 runs (65 atoms, 1 k-point, spin-polarised): 19 to 24 s each on 16 vCPUs (AMD EPYC), summing to 2.4 min.", "Together these used 6.2 vCPU-hours."]}}